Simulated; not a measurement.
{"material": "amorphous Ba₀.₇Zr₀.₃O₁.₃ on GaN", "family": "amorphous insulators on GaN and silicon carbide", "design": {"channel": "GaN", "host": "Ba", "guest": "Zr", "share": 0.3, "nitrogen": 0}, "what": "one cell of amorphous Ba₀.₇Zr₀.₃O₁.₃", "formula": "Ba28Zr12O52", "method": "Quenched from the melt with the learned potential PET-MAD, which also gave the vibrations, and relaxed with its cell in r²SCAN (our DFT code). The gap with vibrations is from one snapshot, so its difference from the gap at rest is noisy. A gap is at Γ. It passes over one filled level for every 20 anions, and up to as many empty ones that are spread over fewer than ten atoms. The optical permittivity is from r²SCAN in VASP.", "check_against_measurements": {"summary": "Barriers for holes were compared with 18 photoemission values from three groups, mostly of simple oxides on GaN. A change of insulator within one group's values was 0.63 eV off, against 1.03 eV for predicting no change, but among the metal oxides alone it was hardly better than predicting no change. Barriers for electrons failed the same check (1.6 eV off, no better than no change), and oxynitrides, the interface's own dipole and the other properties are unchecked.", "properties": {"barrier for holes": {"bar": "missed, with an error in a change of 0.63 eV, where 0.5 was allowed and predicting no change gives 1.03", "least_change_taken_as_resolved": "0.65 eV"}}, "failed": {"barrier for electrons": "an error in a change of 1.63 eV, against a bar of 0.50 and 1.60 for predicting no change"}}, "known_limit": "Against 12 measured cases on GaN and SiC, ten of this method's conduction edges were within about 0.8 eV, as often high as low. MgO's was about 3 eV too low, and that of an oxide of Al and Ti 1.5 eV too high. So a change in the barrier for electrons between insulators was no better than predicting none.", "caveats": ["By our own rule, a cell is partly crystallised if its cations' strongest Bragg peak is over half a perfect crystal's. Glassy ones have 0.15 to 0.4 of it, and some lie between.", "The hybrid's gaps of these glasses can miss those of real films by about 2 eV either way. Silica's is 9.9 eV against a measured 8.9 (Afanas'ev and Stesmans, 2000), and MgO's barriers on GaN are 2.3 eV for holes and 0.1 for electrons, against a measured 1.2 and 2.8 (Supardan and colleagues, 2019)."], "quench_ps": 13.8, "partly_crystallised": false, "density_g_cm3": 5.177, "optical_permittivity_zz": 3.545, "gap_ev": {"r2scan": 3.525, "hse06": 4.419, "dielectric_dependent_pbe0": 5.415, "dielectric_dependent_pbe0_with_vibrations": 5.437}, "cations": {"Ba": {"anions_around": 5.536, "median_bond_angstrom": 2.695}, "Zr": {"anions_around": 5.167, "median_bond_angstrom": 2.081}}, "largest_force_left_ev_angstrom": 0.058, "structure_from_learned_potential": {"lattice_angstrom": [[12.312, 0.0, 0.0], [0.0, 12.312, 0.0], [0.0, 0.0, 12.312]], "sites_fractional": [["O", 0.5076, 0.1594, 0.4058], ["Zr", 0.1295, 0.8116, 0.3774], ["Zr", 0.6229, 0.0755, 0.3325], ["Ba", 0.6896, 0.5732, 0.8842], ["O", 0.38, 0.2543, 0.0213], ["Ba", 0.3841, 0.2195, 0.2448], ["Ba", 0.7891, 0.7828, 0.3068], ["Ba", 0.8563, 0.011, 0.5329], ["O", 0.2439, 0.8933, 0.4644], ["Zr", 0.5013, 0.6132, 0.4514], ["O", 0.0267, 0.0712, 0.8765], ["O", 0.7499, 0.1727, 0.4072], ["O", 0.7961, 0.3768, 0.2463], ["Ba", 0.1467, 0.077, 0.4724], ["Ba", 0.9095, 0.7418, 0.744], ["O", 0.8911, 0.6114, 0.937], ["O", 0.6551, 0.5636, 0.4392], ["O", 0.0629, 0.4455, 0.4343], ["O", 0.1969, 0.8116, 0.8289], ["Ba", 0.2988, 0.9804, 0.1257], ["Ba", 0.1355, 0.7037, 0.0867], ["O", 0.9455, 0.7196, 0.1606], ["O", 0.9378, 0.5433, 0.6328], ["Zr", 0.0482, 0.5923, 0.5121], ["O", 0.1792, 0.5586, 0.6152], ["O", 0.4254, 0.7163, 0.8211], ["O", 0.0073, 0.2976, 0.8642], ["Ba", 0.9128, 0.3887, 0.0208], ["O", 0.1753, 0.1481, 0.1754], ["O", 0.2215, 0.2719, 0.3616], ["Ba", 0.5988, 0.8206, 0.6962], ["O", 0.0453, 0.0515, 0.6355], ["O", 0.4931, 0.489, 0.9524], ["O", 0.2601, 0.0107, 0.9107], ["O", 0.7206, 0.7942, 0.9143], ["Ba", 0.0795, 0.4697, 0.7856], ["Zr", 0.3659, 0.4248, 0.0236], ["O", 0.73, 0.3783, 0.9476], ["O", 0.8581, 0.1716, 0.6934], ["O", 0.9576, 0.8471, 0.921], ["Ba", 0.5679, 0.324, 0.5115], ["Zr", 0.8303, 0.2236, 0.2672], ["O", 0.7128, 0.6552, 0.1148], ["O", 0.8815, 0.6208, 0.4402], ["Ba", 0.1696, 0.2154, 0.975], ["Ba", 0.6045, 0.264, 0.0514], ["Zr", 0.7793, 0.5576, 0.5605], ["O", 0.1239, 0.9065, 0.0577], ["O", 0.4272, 0.865, 0.0116], ["Zr", 0.0945, 0.2625, 0.2545], ["Ba", 0.6313, 0.5022, 0.2251], ["Ba", 0.2602, 0.7604, 0.6303], ["O", 0.0741, 0.7546, 0.5357], ["Ba", 0.4297, 0.1483, 0.8219], ["Ba", 0.4767, 0.6789, 0.0658], ["Ba", 0.9214, 0.3184, 0.5247], ["O", 0.4476, 0.4056, 0.1809], ["O", 0.415, 0.4821, 0.4794], ["Ba", 0.4241, 0.8689, 0.3665], ["O", 0.792, 0.9022, 0.6838], ["Ba", 0.9716, 0.992, 0.1631], ["Ba", 0.2379, 0.3705, 0.5395], ["Zr", 0.1054, 0.9292, 0.9025], ["Zr", 0.3604, 0.861, 0.8634], ["Ba", 0.4076, 0.5024, 0.7572], ["Ba", 0.6171, 0.96, 0.0528], ["Ba", 0.2733, 0.5152, 0.2871], ["O", 0.5029, 0.0202, 0.2241], ["O", 0.6217, 0.1218, 0.9057], ["O", 0.3018, 0.5647, 0.0892], ["Ba", 0.81, 0.9965, 0.8572], ["O", 0.9772, 0.2002, 0.361], ["O", 0.4619, 0.7388, 0.5398], ["Ba", 0.9523, 0.5356, 0.2623], ["O", 0.7181, 0.6428, 0.6788], ["O", 0.7976, 0.8886, 0.1207], ["O", 0.1133, 0.6464, 0.3514], ["O", 0.2678, 0.4166, 0.8868], ["Ba", 0.7016, 0.2838, 0.7716], ["O", 0.4728, 0.6595, 0.3021], ["O", 0.9485, 0.2155, 0.15], ["O", 0.2377, 0.8171, 0.25], ["O", 0.0134, 0.9228, 0.3578], ["Zr", 0.0098, 0.1725, 0.7417], ["O", 0.71, 0.1357, 0.1941], ["O", 0.1048, 0.4008, 0.1733], ["Zr", 0.8359, 0.7464, 0.0308], ["O", 0.4391, 0.9472, 0.7584], ["O", 0.7449, 0.4047, 0.5915], ["O", 0.4972, 0.315, 0.7017], ["O", 0.6638, 0.9339, 0.3949], ["O", 0.0897, 0.2853, 0.6513]]}, "structure_after_r2scan": {"lattice_angstrom": [[12.042, 0.008, 0.133], [0.008, 12.586, 0.376], [0.133, 0.376, 12.227]], "sites_fractional": [["O", 0.4968, 0.1505, 0.42], ["Zr", 0.1219, 0.8264, 0.3922], ["Zr", 0.6145, 0.0683, 0.3466], ["Ba", 0.7004, 0.5691, 0.8692], ["O", 0.3827, 0.2604, 0.0199], ["Ba", 0.3791, 0.2133, 0.2502], ["Ba", 0.8104, 0.7915, 0.3095], ["Ba", 0.8788, 0.0206, 0.5224], ["O", 0.2409, 0.8917, 0.4843], ["Zr", 0.502, 0.6028, 0.451], ["O", 0.0093, 0.0823, 0.9206], ["O", 0.7386, 0.1643, 0.4175], ["O", 0.775, 0.3716, 0.2327], ["Ba", 0.237, 0.0374, 0.6212], ["Ba", 0.9111, 0.7528, 0.7252], ["O", 0.9029, 0.6086, 0.9217], ["O", 0.6592, 0.5571, 0.4266], ["O", 0.0691, 0.4562, 0.4379], ["O", 0.2027, 0.8345, 0.8095], ["Ba", 0.293, 0.9912, 0.1154], ["Ba", 0.1384, 0.7201, 0.1169], ["O", 0.9323, 0.693, 0.1538], ["O", 0.9338, 0.541, 0.6349], ["Zr", 0.0497, 0.5961, 0.5122], ["O", 0.1768, 0.55, 0.6218], ["O", 0.4261, 0.7445, 0.8138], ["O", 0.005, 0.3072, 0.8438], ["Ba", 0.9131, 0.3845, 0.0234], ["O", 0.1745, 0.1543, 0.1777], ["O", 0.2226, 0.2934, 0.3539], ["Ba", 0.5955, 0.8259, 0.6668], ["O", 0.0512, 0.0064, 0.7243], ["O", 0.4934, 0.4931, 0.9403], ["O", 0.254, 0.031, 0.8817], ["O", 0.7278, 0.7844, 0.8874], ["Ba", 0.0721, 0.5011, 0.8069], ["Zr", 0.365, 0.4327, 0.022], ["O", 0.7332, 0.3752, 0.9427], ["O", 0.8696, 0.1622, 0.6924], ["O", 0.9569, 0.8431, 0.9087], ["Ba", 0.5763, 0.3133, 0.506], ["Zr", 0.8213, 0.2262, 0.2759], ["O", 0.6997, 0.6461, 0.0758], ["O", 0.8857, 0.6224, 0.4367], ["Ba", 0.1753, 0.2278, 0.9722], ["Ba", 0.6058, 0.2683, 0.0599], ["Zr", 0.7781, 0.5544, 0.5542], ["O", 0.1265, 0.9078, 0.0445], ["O", 0.4305, 0.8896, 0.9946], ["Zr", 0.0921, 0.2621, 0.2594], ["Ba", 0.6182, 0.5138, 0.212], ["Ba", 0.2664, 0.736, 0.64], ["O", 0.0649, 0.7531, 0.5492], ["Ba", 0.4407, 0.1557, 0.8324], ["Ba", 0.482, 0.6918, 0.0158], ["Ba", 0.9401, 0.322, 0.5474], ["O", 0.4413, 0.4027, 0.1786], ["O", 0.4189, 0.4716, 0.4919], ["Ba", 0.4173, 0.8591, 0.363], ["O", 0.7908, 0.9066, 0.6607], ["Ba", 0.9664, 0.0067, 0.1358], ["Ba", 0.2352, 0.364, 0.5427], ["Zr", 0.0938, 0.9386, 0.8836], ["Zr", 0.3585, 0.8866, 0.8473], ["Ba", 0.4151, 0.4849, 0.7432], ["Ba", 0.6178, 0.9704, 0.0706], ["Ba", 0.2732, 0.5076, 0.2848], ["O", 0.4954, 0.0232, 0.2336], ["O", 0.6292, 0.124, 0.9164], ["O", 0.3035, 0.57, 0.0803], ["Ba", 0.7966, 0.9804, 0.8444], ["O", 0.9631, 0.2294, 0.3722], ["O", 0.4593, 0.723, 0.5369], ["Ba", 0.943, 0.5217, 0.2687], ["O", 0.7025, 0.6412, 0.6583], ["O", 0.8007, 0.8771, 0.1012], ["O", 0.1178, 0.6658, 0.3578], ["O", 0.2644, 0.4212, 0.8871], ["Ba", 0.7149, 0.2793, 0.7745], ["O", 0.4598, 0.6485, 0.3035], ["O", 0.9426, 0.2149, 0.159], ["O", 0.2288, 0.8457, 0.2609], ["O", 0.9838, 0.9075, 0.3513], ["Zr", 0.0117, 0.1636, 0.7668], ["O", 0.7097, 0.127, 0.2056], ["O", 0.0952, 0.3981, 0.1703], ["Zr", 0.8357, 0.7384, 0.0158], ["O", 0.4265, 0.9705, 0.7231], ["O", 0.7501, 0.4003, 0.5883], ["O", 0.5034, 0.3114, 0.704], ["O", 0.6536, 0.9246, 0.4027], ["O", 0.1265, 0.2166, 0.6538]]}, "run_times": ["r²SCAN and HSE06 on the channel's crystal in our DFT code (4 atoms): 11 s on 16 vCPUs (Intel Xeon).", "melt, quench and vibrations of the glass with PET-MAD, 6 runs (92 atoms): 1,248 to 2,220 s each on 4 vCPUs (AMD EPYC, Intel Xeon).", "r²SCAN relaxation of the glass in our DFT code, 6 runs (92 atoms): 288 to 543 s each on 16 vCPUs (AMD EPYC, Intel Xeon).", "levels of the glass in our DFT code, once with HSE06 and twice with dielectric-dependent PBE0, 6 runs (92 atoms): 293 to 688 s each on 16 vCPUs (AMD EPYC, Intel Xeon).", "melt and quench of the insulator on the channel with PET-MAD, 10 runs (276 atoms): 887 to 1,829 s each on 16 vCPUs (AMD EPYC, Intel Xeon).", "r²SCAN relaxation of the stack in our DFT code, 10 runs (366 atoms): 358 to 1,946 s each on 16 vCPUs (AMD EPYC, Intel Xeon)."]}